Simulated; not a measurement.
{"formula": "KAgAlF6", "space_group": "C2", "property": "Bader charges", "method": {"name": "r²SCAN, with Bader's analysis of the density", "program": "our DFT code", "known_error": "In our tests on over 100 crystals, our DFT code's and VASP's mean charges of an element differed by 0.01 e in the median, and by about 0.3 e at most, in perchlorates, where our DFT code's match a calculation with all the electrons."}, "notes": ["Sites are numbered by element in the order of the structure's list, and are given only where an element's atoms differ by 0.05 e or more.", "A Bader charge is not an oxidation state: in a salt it's usually smaller, and in an alloy it also counts how the atoms share the space.", "Our own script averages the atoms' charges, and gives any maximum of the density on a bond between two like atoms of a non-metal or metalloid to those atoms.", "The remaining notes are on the crystal's structure and ground state.", "r²SCAN can choose the wrong magnetic order, or give one to a crystal that really has none."], "caution": "The crystal's structure or ground state is in some doubt; see the notes after the results.", "values": {"mean_charges_e": {"K": 0.92, "Ag": 1.27, "Al": 2.63, "F": -0.8}, "charges_of_unlike_sites_e": {"F1": -0.77, "F2": -0.86, "F3": -0.78}, "mean_basin_volumes_Å3": {"K": 20.5, "Ag": 16.3, "Al": 3.0, "F": 15.9}}, "structure": {"cell": {"a": 5.608, "b": 9.224, "c": 5.477, "beta": 91.62}, "sites": [["K", "2a", 0, 0, 0], ["Ag", "2b", 0, 0.6702, 0.5], ["Al", "2b", 0, 0.3336, 0.5], ["F", "4c", 0.1203, 0.4828, 0.6926], ["F", "4c", 0.1273, 0.2065, 0.7056], ["F", "4c", 0.2195, 0.834, 0.6692]], "relaxed_in": "r²SCAN", "starting_structure": "a calculated one from the Alexandria database"}, "ground_state": {"method": "r²SCAN", "program": "our DFT code", "energy_above_hull_meV_per_atom": 51, "magnetic_order": "ferromagnetic", "kind_of_order_is_decided_in_this_method": false}, "notes_on_the_results": {"notes": ["The basins leave out 5% of the cell, where the density is under 0.001 electrons per bohr³.", "The remaining notes are on the crystal's structure and ground state.", "The magnetic order is undecided, since the lowest states are too close to rank with confidence.", "Without a U, the gap in r²SCAN of a compound with moments on an open d shell can be several times too narrow."]}, "run_times": {"this_property": ["Our DFT code, r²SCAN single point with Bader charges (9 atoms, 288 k-points, spin-polarised): 34 s on 16 vCPUs (Intel Xeon)."]}}